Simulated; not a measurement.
{"series": "A free film of monoclinic (P2₁/c) Hf0.5Zr0.5O2 with (-111) faces, 3 layers of cations thick, bare", "what_changes": "the strain", "about": "These values are gathered from the members' own records, and the series may have further members that aren't given here. A pair of members is compared in the methods that have both. The methods disagree on it if two put it in opposite orders, each by more than any stated margin, and it's otherwise too close to tell if one is within that margin. Signs are counted likewise. A percentage is null where the mean size is within the margin. Agreement between methods doesn't show that they're right.", "quantities": [{"quantity": "the mean surface energy of its two faces, in J/m²", "methods_and_checks": ["Single points, in VASP unless another code is named, on r²SCAN+rVV10 structures that the learned potential PET-MAD searched, at 0 K with static nuclei. One-shot HSE06 is HSE06's energy and levels on r²SCAN+rVV10's orbitals, without self-consistency. r²SCAN+rVV10's bare surface energies, as means over Wulff shapes, against 17 measured on oxides, nearly all by calorimetry on powders: 28% off on average (our mark is 25%), and 7 are too large in size; the changes between them are 79% off (mark 50%), and 37 of 49 go the right way. This missed our marks. The measurements disagree too: monoclinic ZrO2 has 3.45 J/m² by its heat of solution (Radha et al., 2009), and 1.93 by that of adsorbing water (Drazin and Castro, 2015). r²SCAN+rVV10's shifts of the outer atoms, against 18 from diffraction on TiO2, Al2O3, MgO and ZnO: 64% off on average (our mark is 40%), and 12 are too large in size; 16 of 18 have the right sign. This missed our marks. A search with twice the effort, from another seed, found a lower form, by over 0.02 J/m², in 0 of 40 bare films that keep their phase. The largest gain was 0.00 J/m², or 0% of their mean surface energy. The records give the forms so found, but a film with no such start may have missed as much."], "members": [{"member": "at its crystal's own lattice", "r²SCAN+rVV10": 1.427, "r²SCAN": 1.199, "PBEsol": 1.129, "LDA": 1.344, "one-shot HSE06": 1.086, "HSE06": 1.084}, {"member": "with its lattice free", "r²SCAN+rVV10": 1.377, "r²SCAN": 1.162, "PBEsol": 1.07, "LDA": 1.243, "one-shot HSE06": 1.034, "HSE06": 1.032}], "agreement": {"margin": 0.02, "all methods": {"on_each_member's_sign": {"agree": 2, "disagree": 0}, "on_each_pair's_order": {"agree": 1, "disagree": 0}}, "r²SCAN against r²SCAN+rVV10": {"on_each_member's_sign": {"agree": 2, "disagree": 0}, "on_each_pair's_order": {"agree": 1, "disagree": 0}, "mean_difference": -0.222, "mean_absolute_difference_as_percent_of_the_mean_size": 15.8, "mean_absolute_difference_in_changes_between_members_as_percent_of_their_mean_size": 26.0}, "PBEsol against r²SCAN+rVV10": {"on_each_member's_sign": {"agree": 2, "disagree": 0}, "on_each_pair's_order": {"agree": 1, "disagree": 0}, "mean_difference": -0.302, "mean_absolute_difference_as_percent_of_the_mean_size": 21.6, "mean_absolute_difference_in_changes_between_members_as_percent_of_their_mean_size": 18.0}, "LDA against r²SCAN+rVV10": {"on_each_member's_sign": {"agree": 2, "disagree": 0}, "on_each_pair's_order": {"agree": 1, "disagree": 0}, "mean_difference": -0.108, "mean_absolute_difference_as_percent_of_the_mean_size": 7.7, "mean_absolute_difference_in_changes_between_members_as_percent_of_their_mean_size": 102.0}, "one-shot HSE06 against r²SCAN+rVV10": {"on_each_member's_sign": {"agree": 2, "disagree": 0}, "on_each_pair's_order": {"agree": 1, "disagree": 0}, "mean_difference": -0.342, "mean_absolute_difference_as_percent_of_the_mean_size": 24.4, "mean_absolute_difference_in_changes_between_members_as_percent_of_their_mean_size": 4.0}, "HSE06 against r²SCAN+rVV10": {"on_each_member's_sign": {"agree": 2, "disagree": 0}, "on_each_pair's_order": {"agree": 1, "disagree": 0}, "mean_difference": -0.344, "mean_absolute_difference_as_percent_of_the_mean_size": 24.5, "mean_absolute_difference_in_changes_between_members_as_percent_of_their_mean_size": 4.0}}}, {"quantity": "the film's energy over the compound's usual crystal, in meV per cation", "methods_and_checks": ["Single points, in VASP unless another code is named, on r²SCAN+rVV10 structures that the learned potential PET-MAD searched, at 0 K with static nuclei. One-shot HSE06 is HSE06's energy and levels on r²SCAN+rVV10's orbitals, without self-consistency. r²SCAN+rVV10's bare surface energies, as means over Wulff shapes, against 17 measured on oxides, nearly all by calorimetry on powders: 28% off on average (our mark is 25%), and 7 are too large in size; the changes between them are 79% off (mark 50%), and 37 of 49 go the right way. This missed our marks. The measurements disagree too: monoclinic ZrO2 has 3.45 J/m² by its heat of solution (Radha et al., 2009), and 1.93 by that of adsorbing water (Drazin and Castro, 2015). r²SCAN+rVV10's shifts of the outer atoms, against 18 from diffraction on TiO2, Al2O3, MgO and ZnO: 64% off on average (our mark is 40%), and 12 are too large in size; 16 of 18 have the right sign. This missed our marks. A search with twice the effort, from another seed, found a lower form, by over 0.02 J/m², in 0 of 40 bare films that keep their phase. The largest gain was 0.00 J/m², or 0% of their mean surface energy. The records give the forms so found, but a film with no such start may have missed as much."], "members": [{"member": "at its crystal's own lattice", "r²SCAN+rVV10": 652.5, "r²SCAN": 548.4, "PBEsol": 516.4, "LDA": 614.6, "one-shot HSE06": 496.8, "HSE06": 495.7}, {"member": "with its lattice free", "r²SCAN+rVV10": 629.9, "r²SCAN": 531.5, "PBEsol": 489.4, "LDA": 568.3, "one-shot HSE06": 473.0, "HSE06": 471.9}], "agreement": {"margin": 5.0, "all methods": {"on_each_member's_sign": {"agree": 2, "disagree": 0}, "on_each_pair's_order": {"agree": 1, "disagree": 0}}, "r²SCAN against r²SCAN+rVV10": {"on_each_member's_sign": {"agree": 2, "disagree": 0}, "on_each_pair's_order": {"agree": 1, "disagree": 0}, "mean_difference": -101.0, "mean_absolute_difference_as_percent_of_the_mean_size": 15.8, "mean_absolute_difference_in_changes_between_members_as_percent_of_their_mean_size": 25.2}, "PBEsol against r²SCAN+rVV10": {"on_each_member's_sign": {"agree": 2, "disagree": 0}, "on_each_pair's_order": {"agree": 1, "disagree": 0}, "mean_difference": -138.0, "mean_absolute_difference_as_percent_of_the_mean_size": 21.6, "mean_absolute_difference_in_changes_between_members_as_percent_of_their_mean_size": 19.5}, "LDA against r²SCAN+rVV10": {"on_each_member's_sign": {"agree": 2, "disagree": 0}, "on_each_pair's_order": {"agree": 1, "disagree": 0}, "mean_difference": -49.8, "mean_absolute_difference_as_percent_of_the_mean_size": 7.8, "mean_absolute_difference_in_changes_between_members_as_percent_of_their_mean_size": 104.9}, "one-shot HSE06 against r²SCAN+rVV10": {"on_each_member's_sign": {"agree": 2, "disagree": 0}, "on_each_pair's_order": {"agree": 1, "disagree": 0}, "mean_difference": -156.0, "mean_absolute_difference_as_percent_of_the_mean_size": 24.4, "mean_absolute_difference_in_changes_between_members_as_percent_of_their_mean_size": 5.3}, "HSE06 against r²SCAN+rVV10": {"on_each_member's_sign": {"agree": 2, "disagree": 0}, "on_each_pair's_order": {"agree": 1, "disagree": 0}, "mean_difference": -157.0, "mean_absolute_difference_as_percent_of_the_mean_size": 24.5, "mean_absolute_difference_in_changes_between_members_as_percent_of_their_mean_size": 5.3}}}, {"quantity": "the film's gap, in eV", "methods_and_checks": ["Single points, in VASP unless another code is named, on r²SCAN+rVV10 structures that the learned potential PET-MAD searched, at 0 K with static nuclei. One-shot HSE06 is HSE06's energy and levels on r²SCAN+rVV10's orbitals, without self-consistency. The crystals' ionisation energies in HSE06, one-shot or self-consistent, against 9 from photoemission on oxides and GaN: 7% off on average (our mark is 10%), and 3 are too large in size; the changes between them are 71% off (mark 50%), and 24 of 27 go the right way. This missed our marks. A search with twice the effort, from another seed, found a lower form, by over 0.02 J/m², in 0 of 40 bare films that keep their phase. The largest gain was 0.00 J/m², or 0% of their mean surface energy. The records give the forms so found, but a film with no such start may have missed as much. One-shot gaps are wider than self-consistent ones by 10% in TiO2, 32% in CeO2, and within 5% of them in our other compounds that had both."], "members": [{"member": "at its crystal's own lattice", "r²SCAN+rVV10": 4.17, "one-shot HSE06": 5.37, "HSE06": 5.26}, {"member": "with its lattice free", "r²SCAN+rVV10": 4.13, "one-shot HSE06": 5.33, "HSE06": 5.23}], "agreement": {"margin": 0.05, "all methods": {"on_each_member's_sign": {"agree": 2, "disagree": 0}, "on_each_pair's_order": {"agree": 0, "disagree": 0, "too_close_to_tell": 1}}, "one-shot HSE06 against r²SCAN+rVV10": {"on_each_member's_sign": {"agree": 2, "disagree": 0}, "on_each_pair's_order": {"agree": 0, "disagree": 0, "too_close_to_tell": 1}, "mean_difference": 1.2, "mean_absolute_difference_as_percent_of_the_mean_size": 28.9, "mean_absolute_difference_in_changes_between_members_as_percent_of_their_mean_size": null}, "HSE06 against r²SCAN+rVV10": {"on_each_member's_sign": {"agree": 2, "disagree": 0}, "on_each_pair's_order": {"agree": 0, "disagree": 0, "too_close_to_tell": 1}, "mean_difference": 1.1, "mean_absolute_difference_as_percent_of_the_mean_size": 26.4, "mean_absolute_difference_in_changes_between_members_as_percent_of_their_mean_size": null}}}, {"quantity": "the crystal's ionisation energy through the film's faces, as their mean, in eV", "methods_and_checks": ["Single points, in VASP unless another code is named, on r²SCAN+rVV10 structures that the learned potential PET-MAD searched, at 0 K with static nuclei. One-shot HSE06 is HSE06's energy and levels on r²SCAN+rVV10's orbitals, without self-consistency. The crystals' ionisation energies in HSE06, one-shot or self-consistent, against 9 from photoemission on oxides and GaN: 7% off on average (our mark is 10%), and 3 are too large in size; the changes between them are 71% off (mark 50%), and 24 of 27 go the right way. This missed our marks. A search with twice the effort, from another seed, found a lower form, by over 0.02 J/m², in 0 of 40 bare films that keep their phase. The largest gain was 0.00 J/m², or 0% of their mean surface energy. The records give the forms so found, but a film with no such start may have missed as much. One-shot gaps are wider than self-consistent ones by 10% in TiO2, 32% in CeO2, and within 5% of them in our other compounds that had both."], "members": [{"member": "at its crystal's own lattice", "r²SCAN+rVV10": 7.2, "one-shot HSE06": 7.93, "HSE06": 7.89}, {"member": "with its lattice free", "r²SCAN+rVV10": 7.2, "one-shot HSE06": 7.93, "HSE06": 7.9}], "agreement": {"margin": 0.05, "all methods": {"on_each_member's_sign": {"agree": 2, "disagree": 0}, "on_each_pair's_order": {"agree": 0, "disagree": 0, "too_close_to_tell": 1}}, "one-shot HSE06 against r²SCAN+rVV10": {"on_each_member's_sign": {"agree": 2, "disagree": 0}, "on_each_pair's_order": {"agree": 0, "disagree": 0, "too_close_to_tell": 1}, "mean_difference": 0.73, "mean_absolute_difference_as_percent_of_the_mean_size": 10.1, "mean_absolute_difference_in_changes_between_members_as_percent_of_their_mean_size": null}, "HSE06 against r²SCAN+rVV10": {"on_each_member's_sign": {"agree": 2, "disagree": 0}, "on_each_pair's_order": {"agree": 0, "disagree": 0, "too_close_to_tell": 1}, "mean_difference": 0.695, "mean_absolute_difference_as_percent_of_the_mean_size": 9.7, "mean_absolute_difference_in_changes_between_members_as_percent_of_their_mean_size": null}}}]}